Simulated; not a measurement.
{"formula": "LiSrN", "space_group": "P4_2/mmc", "property": "phonon spectrum", "method": {"name": "harmonic phonons by finite displacements in r²SCAN", "program": "The DFT code for the forces and phonopy 4.13 for the interpolation, with our own scripts for the force constants and sums", "known_error": "In our tests of r²SCAN on insulators without moments, the highest optical frequency at Γ, without any longitudinal shift, was typically 1.3% from the measured one (91 crystals) and the entropy at 298 K 1.2% (62), with nine in ten within about 6 and 4%, but one soft polar mode was 30% too low."}, "notes": ["The force constants are from frozen waves at 12 distinct wavevectors, on a superlattice that is at least 14 Å across.", "The LO–TO splitting is from Born charges and ε∞ found by perturbation theory with r²SCAN.", "The optical frequencies at Γ are without the shift of the longitudinal modes.", "The sums over the modes are given whether or not the crystal survives to each temperature, and leave out anharmonicity and thermal expansion.", "An instability between the calculated wavevectors could be missed, as could a weak one to a uniform strain.", "The Debye temperature is that of a Debye spectrum with the same mean frequency, and can lie far from the usual one, which rests on the sound waves.", "The dispersion's lines are in the reciprocal axes of the conventional cell, and run from Γ up to the wave that doubles the primitive cell. A point with * is interpolated, which is least sure for the lowest branches, and can make a real mode imaginary. At ζ = 0 the longitudinal modes have their shift for that direction."], "structure": {"cell": {"a": 3.911, "c": 7.059}, "sites": [["Li", "2a", 0, 0, 0], ["Sr", "2f", 0.5, 0.5, 0.25], ["N", "2c", 0, 0.5, 0]], "relaxed_in": "r²SCAN", "starting_structure": "a calculated one from the Materials Project"}, "values": {"has_imaginary_modes": false, "highest_frequency_cm-1": 647, "optical_frequencies_at_gamma_cm-1": [118, 118, 191, 191, 209, 256, 259, 278, 278, 319, 378, 378, 463, 609, 609], "highest_longitudinal_frequency_at_gamma_cm-1": 647, "frequencies_at_zone_boundary_cm-1": {"Z": [55, 55, 81, 81, 131, 131, 215, 215, 271, 271, 282, 282, 378, 378, 461, 461, 609, 609], "R": [67, 101, 116, 117, 137, 155, 171, 229, 279, 282, 318, 349, 349, 360, 464, 466, 578, 610], "X": [72, 74, 101, 112, 158, 163, 170, 229, 280, 304, 307, 335, 349, 398, 453, 464, 580, 610], "M": [110, 134, 134, 142, 142, 175, 254, 254, 288, 293, 353, 385, 385, 413, 423, 456, 568, 568], "A": [119, 119, 148, 148, 153, 153, 253, 253, 315, 315, 365, 365, 385, 385, 442, 442, 568, 568]}, "dispersion_cm-1": {"(ζ, 0, 0)": {"ζ = 0": [0, 0, 0, 118, 118, 191, 195, 209, 256, 259, 278, 315, 319, 378, 423, 463, 609, 647], "ζ = 1/8*": [25, 28, 61, 115, 117, 189, 201, 236, 254, 265, 278, 317, 320, 375, 429, 457, 609, 643], "ζ = 1/4": [48, 54, 108, 110, 115, 183, 186, 243, 277, 285, 293, 315, 353, 365, 439, 442, 609, 629], "ζ = 3/8*": [67, 70, 102, 113, 143, 172, 174, 233, 279, 303, 305, 321, 354, 414, 425, 451, 602, 610], "ζ = 1/2": [72, 74, 101, 112, 158, 163, 170, 229, 280, 304, 307, 335, 349, 398, 453, 464, 580, 610]}, "(ζ, ζ, 0)": {"ζ = 0": [0, 0, 0, 118, 118, 191, 195, 209, 256, 259, 278, 315, 319, 378, 423, 463, 609, 647], "ζ = 1/8*": [40, 53, 74, 109, 123, 195, 226, 242, 257, 263, 283, 314, 316, 383, 426, 450, 609, 641], "ζ = 1/4": [76, 92, 106, 125, 134, 179, 252, 271, 272, 309, 315, 316, 342, 389, 415, 433, 602, 623], "ζ = 3/8*": [101, 120, 127, 137, 141, 175, 251, 264, 285, 299, 354, 370, 373, 398, 418, 434, 583, 592], "ζ = 1/2": [110, 134, 134, 142, 142, 175, 254, 254, 288, 293, 353, 385, 385, 413, 423, 456, 568, 568]}, "(0, 0, ζ)": {"ζ = 0": [0, 0, 0, 118, 118, 191, 191, 209, 256, 278, 278, 289, 378, 378, 455, 463, 609, 609], "ζ = 1/8*": [16, 16, 35, 113, 113, 195, 195, 201, 261, 277, 277, 289, 378, 378, 456, 463, 609, 609], "ζ = 1/4*": [32, 32, 68, 102, 102, 182, 204, 204, 269, 275, 275, 288, 378, 378, 457, 463, 609, 609], "ζ = 3/8*": [47, 47, 89, 89, 101, 158, 212, 212, 272, 272, 276, 286, 378, 378, 460, 463, 609, 609], "ζ = 1/2": [55, 55, 81, 81, 131, 131, 215, 215, 271, 271, 282, 282, 378, 378, 461, 461, 609, 609]}}, "density_of_states": {"bin_width_cm-1": 40, "percent_of_modes": [0, 4, 14, 11, 5, 4, 11, 12, 8, 8, 6, 5, 0, 0, 4, 7, 0]}, "mean_frequency_cm-1": 290, "mean_frequency_by_element_cm-1": {"Li": 402, "Sr": 133, "N": 336}, "debye_temperature_of_the_mean_frequency_K": 557, "widest_gap_cm-1": 102, "branch_groups": [{"branches": 16, "range_cm-1": [0, 466], "kinetic_energy_percent": {"Sr": 37, "N": 35, "Li": 28}}, {"branches": 2, "range_cm-1": [568, 647], "kinetic_energy_percent": {"Li": 79, "N": 21}}], "zero_point_energy_meV_per_atom": 54.0, "vibrational_free_energy_meV_per_atom": {"50 K": 54, "100 K": 52, "200 K": 40, "298 K": 20, "600 K": -80, "1000 K": -269}, "vibrational_entropy_J_per_K_mol_atoms": {"50 K": 1.8, "100 K": 6.3, "200 K": 15.7, "298 K": 23.3, "600 K": 39.0, "1000 K": 51.4}, "isochoric_heat_capacity_J_per_K_mol_atoms": {"50 K": 3.9, "100 K": 9.7, "200 K": 17.3, "298 K": 20.7, "600 K": 23.7, "1000 K": 24.5}, "isochoric_specific_heat_at_298_K_J_per_g_K": 0.572, "mean_on_site_force_constant_N_per_m": {"Li": 74, "Sr": 109, "N": 104}, "rms_displacement_along_one_axis_at_298_K_Å": {"Li": 0.12, "Sr": 0.09, "N": 0.101}, "rms_displacement_along_one_axis_at_0_K_Å": {"Li": 0.085, "Sr": 0.041, "N": 0.065}, "rms_displacement_by_axis_at_298_K_Å": {"Li": {"c": 0.139, "perpendicular to c": 0.11}, "Sr": {"c": 0.083, "perpendicular to c": 0.094}, "N": {"c": 0.107, "perpendicular to c": 0.098}}}, "ground_state": {"method": "r²SCAN", "program": "dft", "energy_above_hull_meV_per_atom": 0, "magnetic_order": "none"}, "notes_on_the_results": {"notes": ["The zone's boundary is listed only where a wave doubles the cell. The softest mode there has 86% of its kinetic energy on Sr, and moves the atoms mostly perpendicular to c. Sr moves furthest.", "The remaining notes are on the crystal's structure and ground state.", "At its size, the gap in r²SCAN is typically 20 to 40% too narrow, by our tests, and can be under half the real one."]}, "run_times": {"this_property": ["r²SCAN single point (6 atoms, 512 k-points): 9 s on 4 vCPUs (AMD EPYC).", "r²SCAN single point, 38 runs: from 7 s (6 atoms, 512 k-points) to 35 s (24 atoms, 128 k-points) on 16 vCPUs (AMD EPYC), summing to 13 min.", "r²SCAN DFPT permittivity and Born charges with their ground state (6 atoms, 192 k-points, further k-points of its own for the field's response): 32 s on 4 vCPUs (AMD EPYC).", "phonopy, phonon spectrum and thermal properties from given force constants (6 atoms): 2 s on 4 vCPUs (Intel Xeon).", "phonopy, phonon density of states from given force constants (6 atoms): 2 s on 4 vCPUs (Intel Xeon).", "phonopy, phonon dispersion from given force constants (6 atoms): 1 s on 4 vCPUs (Intel Xeon).", "Together these used 3.6 vCPU-hours."]}}